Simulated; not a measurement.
{"material": "In(101) on SiO₂(111) (α-cristobalite structure)", "family": "metal films on oxides and halides", "design": {"metal": "In(101)", "substrate": "cristobalite-SiO2(111)"}, "interface": "In(101) on SiO₂(111) (α-cristobalite structure)", "metal_structure": "body-centred tetragonal", "model": "A clean film on a clean face, at 0 K. It is strained to a common cell with at least six of its atoms to a layer, and never to a smaller one or a multiple of that, even where the two lattices match, so it usually meets the face at many different sites. The work of adhesion is the work to part them, or twice the metal's surface energy if that is less. The contact angle follows from it by the Young–Dupré equation.", "method": "r²SCAN+rVV10 with PAW, in the DFT code. The learned potential PET-MAD searched for the face's reconstruction and the film's placing, and DFT relaxed the lowest that it found, with the ceramic's lower half held and the film's outer layers rigid. There is no dipole correction. The film was laid on two reconstructions. The first is from a search of the face's smallest cell, and the second is the lowest that fits this cell from further searches, of larger cells too. The work is counted from the more stable interface, which is the second, to the lower of the two bare slabs and of the two free films. The structures, the distances and the work before the sides relax are that interface's. Each material's crystal, the ceramic's surface energy and the metal's were calculated once beforehand, and aren't among this design's timed runs. The crystals are from the DFT code, and a surface energy whose method isn't given above is from the DFT code.", "check_against_measurements": {"summary": "The work of adhesion was compared with published wetting, mostly read at second hand (Harding 1970, Ogino 1973, Li 1992, Gladkikh 2015, and others). Nearly all is of liquid drops, whose works were divided by 0.78, the median ratio of the liquids' measured tensions to the calculated surface energies. On 46 pairs, changes were 0.73 J/m² off, against 0.84 for predicting none, but changes of substrate alone were no better than predicting none, and Fe, Co and Ni on silica came out about 1 J/m² too low. So the least change is supported only for a change of metal. A single contact angle, fitted to all pairs, does better, at 0.60. Pairs that reacted in the laboratory were left out, though some are allowed here, such as Ti on MgO. The angle was not scored, and the height and the barrier are unchecked. Three pairs that were found later, on Y₂O₃ and BaTiO₃, were missed by 0.4 to 0.6 J/m², and leave those figures nearly as they are. Only 16 of the listed crystals were compared, so the rest are unchecked, as are films of Sb, Bi and compounds.", "properties": {"work of adhesion": {"bar": "missed, with an error in a change of 0.73 J/m² where at most 0.45 was allowed, and 73% of signs right where 80% were needed", "least_change_taken_as_resolved": "0.8 J/m²"}}, "failed": {"a work of adhesion's change between two substrates": "an error in a change of 0.68 J/m², against a bar of 0.45 and 0.60 for predicting no change"}}, "known_limit": "The work to part is the strained film's, while the metal's surface energy is the unstrained one. The contact angle, the cap on the work of adhesion and any interface energy therefore mix the two, and may be biased where the strain changes the film's area by over 5%, as it does in this cell. The size of that bias wasn't calculated.", "caution": "Some of these results are doubtful; see the notes after them.", "work_of_adhesion_J_per_m2": 0.2, "work_to_part_J_per_m2": 0.2, "work_to_part_before_sides_relax_J_per_m2": 0.2, "work_to_part_by_PET_MAD_J_per_m2": 0.16, "given_back_as_sides_relax_J_per_m2": {"film": 0.0, "ceramic": 0.0}, "contact_angle_degrees": null, "metal_surface_energy_J_per_m2": 0.52, "ceramic_surface_energy_mean_of_both_faces_J_per_m2": null, "first_layer_above_highest_ceramic_atom_angstrom": null, "first_layer_to_nearest_ceramic_atom": null, "in_the_top_angstrom_of_a_cell_of_the_bare_face": "6 O and 4 Si, over the 2 cells that the film spans, for the reconstruction under the film", "area_angstrom2": 105.0, "film_principal_strains": [-0.0226, -0.0574], "angle_as_laid_between_film_shortest_in_plane_bond_and_face_shortest_repeat_degrees": 23.7, "k_mesh": [3, 2, 1], "electron_barrier_with_HSE06_edges_eV": 2.25, "ceramic_HSE06_gap_on_its_mesh_eV": 7.63, "barrier_range_over_the_middle_atoms_eV": 0.48, "barrier_definition": "The bulk's HSE06 conduction edge, lined up on the electrostatic potential at the slab's middle atoms, less the slab's r²SCAN+rVV10 Fermi level. The range is the span of those atoms' line-ups. That span is between single sites of a thin, relaxed slab, and isn't the mean's error. In 173 test designs the innermost atoms alone moved the mean by at most about 0.25 eV.", "crystals": ["SiO₂ is indexed in P41212, with a = 4.897 Å, c = 6.746 Å, as DFT relaxed it. It started from the Crystallography Open Database's entry 9009686, which PET-MAD relaxed first."], "structure_relaxed_by_PET_MAD": {"cell_angstrom": [[3.463, 7.583, 0.0], [-10.388, 7.583, 0.0], [0.0, 0.0, 34.574]], "elements": ["Si", "Si", "O", "O", "O", "O", "O", "O", "Si", "Si", "O", "O", "O", "O", "O", "O", "Si", "Si", "O", "O", "Si", "Si", "O", "O", "Si", "Si", "O", "O", "O", "O", "O", "O", "Si", "Si", "O", "O", "O", "O", "O", "O", "Si", "Si", "O", "O", "Si", "Si", "O", "O", "Si", "Si", "O", "O", "O", "O", "O", "O", "Si", "Si", "O", "O", "O", "O", "O", "O", "Si", "Si", "O", "O", "Si", "Si", "O", "O", "Si", "Si", "O", "O", "O", "O", "O", "O", "Si", "Si", "O", "O", "O", "O", "O", "O", "Si", "Si", "O", "O", "Si", "Si", "O", "O", "In", "In", "In", "In", "In", "In", "In", "In", "In", "In", "In", "In", "In", "In", "In", "In", "In", "In", "In", "In", "In", "In", "In", "In", "In", "In", "In", "In", "In", "In", "In", "In", "In", "In", "In", "In", "In", "In", "In", "In", "In", "In", "In", "In", "In", "In", "In", "In"], "positions_angstrom": [[-5.518, 10.136, 6.587], [-2.056, 2.553, 6.587], [-5.874, 11.367, 5.529], [-2.411, 3.784, 5.529], [-0.776, 6.009, 5.5], [-7.701, 6.009, 5.5], [-4.474, 8.885, 6.311], [-1.011, 1.303, 6.311], [-5.589, 12.96, 5.773], [-2.127, 5.378, 5.773], [-6.952, 9.458, 6.882], [-0.026, 9.458, 6.882], [-1.386, 3.483, 7.754], [-4.848, 11.066, 7.754], [-6.877, 13.843, 6.253], [-3.414, 6.26, 6.253], [3.191, 7.64, 7.12], [-3.734, 7.64, 7.12], [1.288, 3.142, 7.768], [-2.175, 10.724, 7.768], [-8.193, 9.394, 7.914], [-1.268, 9.394, 7.914], [-9.209, 8.147, 7.672], [-2.284, 8.147, 7.672], [0.019, 3.789, 8.517], [-3.444, 11.372, 8.517], [0.3, 5.366, 8.651], [-6.625, 5.366, 8.651], [2.214, 7.22, 8.347], [-4.711, 7.22, 8.347], [-7.479, 9.394, 9.36], [-0.554, 9.394, 9.36], [1.39, 6.3, 9.413], [-5.535, 6.3, 9.413], [-0.203, 3.077, 9.958], [-3.666, 10.66, 9.958], [2.387, 5.367, 10.265], [-4.538, 5.367, 10.265], [0.516, 7.231, 10.412], [-6.409, 7.231, 10.412], [-6.932, 8.723, 10.718], [-0.007, 8.723, 10.718], [-5.673, 12.137, 10.861], [-2.21, 4.555, 10.861], [-1.303, 3.244, 11.119], [-4.766, 10.826, 11.119], [-5.673, 9.515, 11.377], [-2.21, 1.932, 11.377], [-6.925, 12.921, 11.508], [-3.463, 5.339, 11.508], [-2.977, 6.813, 11.927], [-6.44, 14.396, 11.927], [-8.065, 8.689, 11.83], [-1.142, 8.693, 11.826], [-0.597, 3.445, 12.59], [-4.061, 11.029, 12.59], [-8.961, 7.787, 12.781], [-2.036, 7.79, 12.778], [-7.747, 12.295, 12.764], [-4.284, 4.711, 12.763], [-1.139, 6.928, 13.843], [-8.071, 6.919, 13.848], [0.554, 1.267, 13.586], [-2.91, 8.85, 13.582], [-0.104, 2.683, 13.918], [-3.568, 10.265, 13.916], [2.11, 6.167, 15.052], [-4.816, 6.165, 15.048], [-8.102, 12.256, 14.332], [-4.641, 4.672, 14.332], [1.005, 3.702, 14.604], [-2.46, 11.283, 14.604], [-1.136, 7.069, 15.456], [-8.059, 7.064, 15.46], [-7.005, 8.289, 15.829], [-0.083, 8.295, 15.834], [-1.324, 2.196, 14.916], [-4.789, 9.774, 14.911], [-6.732, 11.718, 15.026], [-3.27, 4.125, 15.022], [-5.648, 9.182, 16.159], [-2.184, 1.598, 16.16], [-1.14, 5.493, 16.076], [-4.604, 13.071, 16.087], [-4.83, 8.02, 17.005], [2.096, 8.022, 17.005], [-5.781, 10.587, 17.072], [-2.316, 3.012, 17.074], [-5.927, 12.09, 16.385], [-2.468, 4.519, 16.378], [-9.515, 7.586, 15.945], [-2.593, 7.591, 15.938], [-3.972, 6.825, 16.307], [2.951, 6.831, 16.307], [-3.497, 5.52, 17.215], [-6.963, 13.103, 17.224], [-12.118, 17.114, 20.63], [-9.515, 15.201, 20.589], [-6.942, 13.299, 20.09], [-4.345, 11.432, 20.582], [-12.421, 13.942, 20.578], [-9.831, 12.045, 20.627], [-7.221, 10.17, 20.547], [-4.629, 8.266, 20.192], [-9.236, 18.336, 20.07], [-6.652, 16.466, 20.594], [-4.06, 14.584, 20.658], [-1.436, 12.687, 20.51], [-10.331, 16.965, 23.341], [-7.735, 15.026, 23.339], [-5.186, 13.148, 23.35], [-2.562, 11.281, 23.372], [-10.642, 13.8, 23.384], [-8.028, 11.903, 23.335], [-5.432, 9.971, 23.327], [-13.252, 15.688, 23.343], [-7.493, 18.208, 23.339], [-4.865, 16.33, 23.384], [-2.245, 14.427, 23.34], [-10.052, 20.087, 23.316], [-10.359, 17.017, 26.374], [-7.762, 15.122, 26.374], [-5.165, 13.226, 26.374], [-2.568, 11.33, 26.374], [-10.648, 13.858, 26.374], [-8.051, 11.962, 26.374], [-5.454, 10.067, 26.374], [-2.857, 8.171, 26.374], [-7.474, 18.281, 26.374], [-4.877, 16.385, 26.374], [-2.28, 14.49, 26.374], [-10.071, 20.177, 26.374], [-11.342, 15.379, 29.074], [-8.746, 13.484, 29.074], [-6.148, 11.588, 29.074], [-3.552, 9.692, 29.074], [-11.631, 12.22, 29.074], [-9.034, 10.324, 29.074], [-6.437, 8.428, 29.074], [-3.84, 6.533, 29.074], [-8.457, 16.643, 29.074], [-5.86, 14.747, 29.074], [-3.263, 12.852, 29.074], [-11.054, 18.538, 29.074]]}, "structure_relaxed_by_DFT": {"cell_angstrom": [[3.463, 7.583, 0.0], [-10.388, 7.583, 0.0], [0.0, 0.0, 34.574]], "elements": ["Si", "Si", "O", "O", "O", "O", "O", "O", "Si", "Si", "O", "O", "O", "O", "O", "O", "Si", "Si", "O", "O", "Si", "Si", "O", "O", "Si", "Si", "O", "O", "O", "O", "O", "O", "Si", "Si", "O", "O", "O", "O", "O", "O", "Si", "Si", "O", "O", "Si", "Si", "O", "O", "Si", "Si", "O", "O", "O", "O", "O", "O", "Si", "Si", "O", "O", "O", "O", "O", "O", "Si", "Si", "O", "O", "Si", "Si", "O", "O", "Si", "Si", "O", "O", "O", "O", "O", "O", "Si", "Si", "O", "O", "O", "O", "O", "O", "Si", "Si", "O", "O", "Si", "Si", "O", "O", "In", "In", "In", "In", "In", "In", "In", "In", "In", "In", "In", "In", "In", "In", "In", "In", "In", "In", "In", "In", "In", "In", "In", "In", "In", "In", "In", "In", "In", "In", "In", "In", "In", "In", "In", "In", "In", "In", "In", "In", "In", "In", "In", "In", "In", "In", "In", "In"], "positions_angstrom": [[-5.518, 10.136, 6.587], [-2.056, 2.553, 6.587], [-5.874, 11.367, 5.529], [-2.411, 3.784, 5.529], [-0.776, 6.009, 5.5], [-7.701, 6.009, 5.5], [-4.474, 8.885, 6.311], [-1.011, 1.303, 6.311], [-5.589, 12.96, 5.773], [-2.127, 5.378, 5.773], [-6.952, 9.458, 6.882], [-0.026, 9.458, 6.882], [-1.386, 3.483, 7.754], [-4.848, 11.066, 7.754], [-6.877, 13.843, 6.253], [-3.414, 6.26, 6.253], [3.191, 7.64, 7.12], [-3.734, 7.64, 7.12], [1.288, 3.142, 7.768], [-2.175, 10.724, 7.768], [-8.193, 9.394, 7.914], [-1.268, 9.394, 7.914], [-9.209, 8.147, 7.672], [-2.284, 8.147, 7.672], [0.019, 3.789, 8.517], [-3.444, 11.372, 8.517], [0.3, 5.366, 8.651], [-6.625, 5.366, 8.651], [2.214, 7.22, 8.347], [-4.711, 7.22, 8.347], [-7.479, 9.394, 9.36], [-0.554, 9.394, 9.36], [1.39, 6.3, 9.413], [-5.535, 6.3, 9.413], [-0.203, 3.077, 9.958], [-3.666, 10.66, 9.958], [2.387, 5.367, 10.265], [-4.538, 5.367, 10.265], [0.516, 7.231, 10.412], [-6.409, 7.231, 10.412], [-6.932, 8.723, 10.718], [-0.007, 8.723, 10.718], [-5.673, 12.137, 10.861], [-2.21, 4.555, 10.861], [-1.303, 3.244, 11.119], [-4.766, 10.826, 11.119], [-5.673, 9.515, 11.377], [-2.21, 1.932, 11.377], [-6.925, 12.921, 11.508], [-3.463, 5.339, 11.508], [-2.98, 6.818, 11.904], [-6.443, 14.401, 11.901], [-8.076, 8.684, 11.809], [-1.151, 8.684, 11.808], [-0.59, 3.453, 12.573], [-4.052, 11.035, 12.573], [-8.967, 7.786, 12.78], [-2.041, 7.786, 12.781], [-7.743, 12.281, 12.745], [-4.281, 4.696, 12.743], [-1.151, 6.923, 13.833], [-8.079, 6.921, 13.832], [0.536, 1.271, 13.55], [-2.925, 8.854, 13.551], [-0.106, 2.688, 13.914], [-3.568, 10.271, 13.914], [2.11, 6.173, 15.012], [-4.814, 6.175, 15.007], [-8.094, 12.258, 14.327], [-4.631, 4.675, 14.325], [1.012, 3.699, 14.58], [-2.451, 11.283, 14.58], [-1.135, 7.064, 15.46], [-8.062, 7.063, 15.458], [-7.011, 8.298, 15.799], [-0.085, 8.298, 15.804], [-1.325, 2.197, 14.889], [-4.789, 9.778, 14.886], [-6.719, 11.722, 14.997], [-3.257, 4.138, 14.996], [-5.649, 9.187, 16.146], [-2.184, 1.604, 16.15], [-1.142, 5.49, 16.066], [-4.604, 13.072, 16.066], [-4.83, 8.023, 16.964], [2.096, 8.024, 16.967], [-5.784, 10.591, 17.035], [-2.322, 3.01, 17.038], [-5.935, 12.099, 16.38], [-2.472, 4.516, 16.378], [-9.524, 7.591, 15.91], [-2.598, 7.592, 15.909], [-3.976, 6.827, 16.287], [2.949, 6.826, 16.292], [-3.515, 5.519, 17.178], [-6.976, 13.101, 17.183], [-12.207, 17.036, 20.383], [-9.608, 15.139, 20.398], [-7.005, 13.242, 20.504], [-4.404, 11.344, 20.409], [-12.491, 13.886, 20.417], [-9.897, 11.985, 20.374], [-7.297, 10.08, 20.412], [-4.697, 8.19, 20.439], [-9.321, 18.3, 20.472], [-6.714, 16.407, 20.387], [-4.111, 14.508, 20.374], [-1.525, 12.614, 20.425], [-10.267, 16.961, 23.24], [-7.671, 15.068, 23.26], [-5.063, 13.172, 23.257], [-2.472, 11.269, 23.25], [-10.547, 13.795, 23.244], [-7.96, 11.905, 23.254], [-5.362, 10.012, 23.267], [-13.141, 15.697, 23.264], [-7.372, 18.222, 23.253], [-4.784, 16.321, 23.238], [-2.193, 14.435, 23.253], [-9.975, 20.119, 23.273], [-10.368, 17.043, 26.268], [-7.771, 15.147, 26.268], [-5.174, 13.252, 26.268], [-2.577, 11.356, 26.268], [-10.656, 13.883, 26.268], [-8.059, 11.988, 26.268], [-5.462, 10.092, 26.268], [-2.865, 8.196, 26.268], [-7.482, 18.306, 26.268], [-4.885, 16.411, 26.268], [-2.288, 14.515, 26.268], [-10.079, 20.202, 26.268], [-11.351, 15.405, 28.967], [-8.754, 13.509, 28.967], [-6.157, 11.613, 28.967], [-3.56, 9.718, 28.967], [-11.64, 12.245, 28.967], [-9.043, 10.35, 28.967], [-6.446, 8.454, 28.967], [-3.849, 6.558, 28.967], [-8.466, 16.668, 28.967], [-5.869, 14.773, 28.967], [-3.272, 12.877, 28.967], [-11.063, 18.564, 28.967]]}, "notes_on_the_results": {"warnings": ["The face's reconstructions come from short searches, so the film or the bare face may prefer yet another.", "The film lies far from the ceramic, and its relaxation tested each atom's force but not the net pull on the film. So it may lie a little high, which would make the work to part a little low."], "why_null": "Values of ceramic_surface_energy_mean_of_both_faces_J_per_m2, first_layer_above_highest_ceramic_atom_angstrom, first_layer_to_nearest_ceramic_atom and contact_angle_degrees that aren't known to be sound are left out."}, "run_times": ["search of a film's placings with PET-MAD (144 atoms): 308 s on 16 vCPUs (AMD EPYC).", "r²SCAN+rVV10 relaxation of a slab, 5 runs (48 to 144 atoms): 25 to 670 s each on 16 vCPUs (AMD EPYC, Intel Xeon).", "r²SCAN+rVV10 single point of a bare slab, 2 runs (96 atoms): 27 to 47 s each on 16 vCPUs (AMD EPYC, Intel Xeon).", "r²SCAN+rVV10 single point of a bare film in the DFT code, 2 runs (48 atoms): 28 to 53 s each on 16 vCPUs (AMD EPYC, Intel Xeon).", "r²SCAN+rVV10 single point of a joined cell, 2 runs (144 atoms): 53 to 190 s each on 16 vCPUs (AMD EPYC, Intel Xeon).", "r²SCAN+rVV10 single point of a crystal (12 atoms): 40 s on 16 vCPUs (Intel Xeon).", "HSE06 single point of a crystal (12 atoms): 16 s on 16 vCPUs (Intel Xeon).", "search of a film's placings with PET-MAD (144 atoms): 81 s on 16 vCPUs (Intel Xeon).", "r²SCAN+rVV10 relaxation of a joined cell (144 atoms): 881 s on 16 vCPUs (Intel Xeon).", "r²SCAN+rVV10 relaxation of a bare slab, 2 runs (96 atoms): 102 to 111 s each on 16 vCPUs (Intel Xeon).", "r²SCAN+rVV10 relaxation of a bare film in the DFT code, 2 runs (48 atoms): 45 to 56 s each on 16 vCPUs (AMD EPYC, Intel Xeon)."]}